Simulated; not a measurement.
{"formula": "Sr2CuH6", "space_group": "I4/mmm", "property": "orbital make-up of the electronic states", "method": {"name": "r²SCAN, with Löwdin's projections of the states", "program": "our DFT code", "known_error": "In our tests on 61 crystals, our DFT code and VASP agreed within 0.05 eV on a centre and 1 point on a share nine times in ten, but another choice of orbitals often changes a share by 10 to 60% of itself, and typically moves a centre by 0.1 eV, or by 0.3 for an early metal's d and 0.7 for a metal's p."}, "notes": ["Our DFT code projects the states on free atoms' orbitals, made orthogonal by Löwdin's method, and our own script averages over energy, so counts and shares are approximate.", "A shell's centre is the mean energy of the middle 80% of its filled states, over all its element's atoms, and its marks are the means around their 10% and 90% points. Its count includes its share of the bonds, so a formally empty shell has one too.", "Energies are from the Fermi level, and states are counted down to −12 eV. A shell may have gaps between its marks, so its centre is a mean and needn't be a level. Weight in a distant band can pull a mark far out, and the centre too.", "Densities of states are of both spins, and are converged to about 5%, except beside narrow peaks and in dips. Those at the Fermi level are averaged over about 0.1 eV, so beside a steep edge they take in its tail.", "The rest of the states lies in shells that aren't named, such as most elements' outer s, or in no orbital, as between the atoms. Most metals' empty p shells aren't projected on, so their neighbours' counts and shares take in part of that weight.", "The empty d shell of Sr is projected on for the shares, and not for the counts.", "The d shell of Sr is wide enough to take in part of the neighbours' states, so its weight at the Fermi level can be too high."], "structure": {"cell": {"a": 3.821, "c": 13.776}, "sites": [["Sr", "4e", 0, 0, 0.3558], ["Cu", "2a", 0, 0, 0], ["H", "4c", 0, 0.5, 0], ["H", "4d", 0, 0.5, 0.25], ["H", "4e", 0, 0, 0.1137]], "relaxed_in": "r²SCAN", "starting_structure": "a calculated one from the Materials Project"}, "values": {"filled_shells": {"Cu 3d": {"electrons_per_atom": 9.6, "centre_eV": -3.74, "lower_mark_eV": -5.3, "upper_mark_eV": -2.6}, "H 1s": {"electrons_per_atom": 1.5, "centre_eV": -3.78, "lower_mark_eV": -6.4, "upper_mark_eV": -1.7}}, "states_at_the_fermi_level_per_eV_per_atom": 0.12, "mean_states_per_eV_per_atom_in_ranges_from_the_fermi_level": {"−1.5 to 0 eV": 0.089, "−0.3 to 0 eV": 0.11, "0 to 0.3 eV": 0.12, "0 to 1.5 eV": 0.074}, "shares_at_the_fermi_level_percent": {"H 1s": 42, "Cu 3d": 27, "Sr 4d": 27, "the rest": 4}, "states_at_the_fermi_level_per_eV_per_atom_of_its_element": {"Sr 4d": 0.15, "Cu 3d": 0.29, "H 1s": 0.076}}, "ground_state": {"method": "r²SCAN", "program": "our DFT code", "energy_above_hull_meV_per_atom": 40, "magnetic_order": "none"}, "notes_on_the_results": {"notes": ["Within 1.5 eV of the Fermi level the density of states, per eV and atom and averaged over about 0.1 eV, is highest (0.13) at +0.10 eV. Within 1.5 eV of the Fermi level it is lowest (0.000) at the upper end of that range.", "The remaining notes are on the crystal's structure and ground state.", "The crystal's relaxation began in space group Cmce with 18 atoms in the primitive cell, and ended within 0.03 Å of the higher symmetry of space group I4/mmm."]}, "run_times": {"this_property": ["Our DFT code, r²SCAN single point with density of states, 2 runs (9 atoms, 10×10×10 k-mesh, 18×18×18 k-mesh for the density of states): 13 to 16 s each on 16 vCPUs (Intel Xeon).", "Of these, the runs added for the analysis of the shells (methods run: r²SCAN) used 3.5 vCPU-minutes.", "Of these, the runs added for the analysis of the Fermi level (methods run: r²SCAN) used 4.3 vCPU-minutes.", "A calculation may also rest on runs that weren't added for it."]}}